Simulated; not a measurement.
{"formula": "Sr2NbO3N", "space_group": "Cmcm", "property": "Seebeck coefficient against doping and temperature", "of": {"carriers": "holes"}, "method": {"name": "Boltzmann equation at a constant relaxation time, on HSE06's bands with spin–orbit coupling, as our own script fitted them to its levels and r²SCAN's", "program": "The DFT code and BoltzTraP2 26.3.1", "known_error": "In our tests on 16 doped crystals with gaps under 1 eV in r²SCAN, it missed 66 measured coefficients by 20 μV/K in the median, and nine in ten by under 70."}, "notes": ["BoltzTraP2 interpolated the bands from 429 k-points that symmetry leaves distinct, and misses further points near the edges by about 1 meV.", "Each mass is that of one parabolic band with as many holes and the same conductivity or Seebeck coefficient.", "While one sign of carrier conducts, the coefficient depends on how the relaxation time changes with energy, and not on its length. The second set of values has scattering in proportion to the density of states, which in doped crystals missed measurements by more, nearly always falling short, and sometimes had the wrong sign.", "The highest power factor is sought among the dopings of 10¹⁷ to 10²¹ per cm³ that give the coefficient the carriers' own sign, and leave the Fermi level within 0.5 eV of the gap.", "Doping only moves the Fermi level in the static crystal's bands, which is crude at 10²¹ per cm³. Phonon drag and polarons are left out, and whether the crystal can be so doped or so heated isn't calculated."], "caution": "Some of these results are doubtful; see the notes after them.", "values": {"net_doping_per_cm3": [1e+18, 1e+19, 1e+20, 1e+21], "seebeck_coefficient_microvolt_per_K": {"300 K": [525, 327, 133, 20], "600 K": [588, 389, 193, 41], "900 K": [625, 427, 230, 62]}, "seebeck_coefficient_with_scattering_by_density_of_states_microvolt_per_K": {"300 K": [513, 315, 124, 12], "600 K": [574, 376, 179, 24], "900 K": [608, 410, 212, 38]}, "seebeck_coefficient_by_axis_microvolt_per_K": {"a": {"300 K": [429, 231, 38, 28], "600 K": [495, 296, 103, 78], "900 K": [546, 351, 163, 169]}, "b": {"300 K": [526, 328, 134, 17], "600 K": [587, 388, 191, 33], "900 K": [621, 423, 225, 48]}, "c": {"300 K": [525, 327, 133, 21], "600 K": [588, 390, 194, 44], "900 K": [627, 428, 232, 66]}}, "conductivity_over_relaxation_time_1e18_per_ohm_m_s": {"300 K": [0.057, 0.57, 5.5, 39], "600 K": [0.053, 0.52, 5.1, 39], "900 K": [0.049, 0.49, 4.8, 38]}, "conductivity_over_relaxation_time_by_axis_1e18_per_ohm_m_s": {"a": {"300 K": [5.4e-05, 0.00049, 0.0023, 0.004], "600 K": [2.3e-05, 0.00022, 0.0015, 0.0045], "900 K": [1.4e-05, 0.00014, 0.0011, 0.0057]}, "b": {"300 K": [0.043, 0.43, 4.1, 28], "600 K": [0.039, 0.39, 3.8, 27], "900 K": [0.036, 0.36, 3.5, 25]}, "c": {"300 K": [0.13, 1.3, 12, 91], "600 K": [0.12, 1.2, 11, 90], "900 K": [0.11, 1.1, 11, 88]}}, "undoped_seebeck_coefficient_microvolt_per_K": {"900 K": -246}, "undoped_seebeck_coefficient_with_scattering_by_density_of_states_microvolt_per_K": {"900 K": -517}, "undoped_seebeck_coefficient_by_axis_microvolt_per_K": {"a": {"900 K": -196}, "b": {"900 K": -431}, "c": {"900 K": -156}}, "undoped_conductivity_over_relaxation_time_1e18_per_ohm_m_s": {"900 K": 0.001}, "undoped_conductivity_over_relaxation_time_by_axis_1e18_per_ohm_m_s": {"a": {"900 K": 2.8e-07}, "b": {"900 K": 0.001}, "c": {"900 K": 0.0021}}, "undoped_carriers_of_each_sign_per_cm3": {"900 K": 7800000000000000.0}, "fermi_level_below_the_valence_band_top_eV": {"300 K": [-0.1, -0.04, 0.04, 0.33], "600 K": [-0.25, -0.13, 0.01, 0.33], "900 K": [-0.41, -0.23, -0.03, 0.32]}, "conductivity_mass_in_electron_masses": {"300 K": [0.49, 0.5, 0.51, 0.72], "600 K": [0.54, 0.54, 0.55, 0.73], "900 K": [0.57, 0.58, 0.59, 0.75]}, "seebeck_mass_in_electron_masses": {"300 K": [1.3, 1.3, 1.1, 0.68], "600 K": [1.0, 1.0, 0.97, 0.69], "900 K": [0.93, 0.92, 0.89, 0.7]}, "highest_power_factor_over_relaxation_time_1e10_W_per_m_K2_s": {"300 K": 10, "600 K": 19, "900 K": 28}, "doping_at_that_power_factor_per_cm3": {"300 K": 6e+19, "600 K": 1e+20, "900 K": 2e+20}, "seebeck_coefficient_at_that_power_factor_microvolt_per_K": {"300 K": 170, "600 K": 171, "900 K": 173}, "gap_of_these_bands_eV": 1.52}, "structure": {"cell": {"a": 12.493, "b": 5.794, "c": 5.724}, "sites": [["Sr", "8g", 0.144, 0.2265, 0.25], ["Nb", "4c", 0, 0.7305, 0.25], ["O", "4a", 0, 0, 0], ["O", "8g", 0.1609, 0.7747, 0.25], ["N", "4b", 0, 0.5, 0]], "relaxed_in": "r²SCAN", "starting_structure": "a calculated one from the Open Quantum Materials Database"}, "ground_state": {"method": "r²SCAN", "program": "dft", "energy_above_hull_meV_per_atom": 0, "magnetic_order": "none"}, "notes_on_the_results": {"notes": ["The bands are r²SCAN's, corrected by a fit to HSE06's own levels at 38 k-points. Near the edges the fit misses a point that is left out of it by about 1 meV, on average.", "The bands have a gap of 1.52 eV, against a gap of 0.97 eV in r²SCAN with spin–orbit coupling.", "Within 0.3 eV of their top, the valence bands have maxima at Γ (one valley).", "The undoped values hang on the gap, and the coefficient above all on the assumption that electrons and holes have the same relaxation time. At 900 K they hold only for a perfect crystal, since a real one's defects can outnumber so few carriers. At 300 and 600 K the gap is too wide for the sums to give them.", "The values without an axis are for grains of all orientations side by side. It can conduct under 5% as well along a as it does at best, so the coefficient there is of little use.", "The remaining notes are on the crystal's structure and ground state.", "At its size, the gap in r²SCAN is typically 20 to 40% too narrow, by our tests, and can be under half the real one."]}, "run_times": {"this_property": ["r²SCAN+SOC single point with band energies, 9 runs (14 atoms, 96 k-points): from 11 s (bands at 8 k-points) to 33 s (bands at 86 k-points) on 16 vCPUs (AMD EPYC), summing to 3.3 min.", "Gaussian-process model of a hybrid's correction to the bands, 3 runs: 1 to 2 s each on 4 vCPUs (AMD EPYC), summing to 5 s.", "HSE06+SOC single point with band energies, 2 runs (14 atoms, 3×3×3 k-mesh, light settings): 76 s (bands at 12 k-points) and 80 s (bands at 18 k-points) on 16 vCPUs (AMD EPYC).", "BoltzTraP2, band interpolation and Boltzmann transport (14 atoms, 4 bands, 429 irreducible k-points): 13 s on 4 vCPUs (AMD EPYC).", "BoltzTraP2, band interpolation and search for valleys (14 atoms, 4 bands, 429 irreducible k-points): 12 s on 4 vCPUs (AMD EPYC).", "Together these used 97 vCPU-minutes."]}}